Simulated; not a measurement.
{"formula": "Y4Pt3Au", "space_group": "Pmm2", "property": "Bader charges", "method": {"name": "r²SCAN, with Bader's analysis of the density", "program": "our DFT code", "known_error": "In our tests on over 100 crystals, our DFT code's and VASP's mean charges of an element differed by 0.01 e in the median, and by about 0.3 e at most, in perchlorates, where our DFT code's match a calculation with all the electrons."}, "notes": ["A Bader charge is not an oxidation state: in a salt it's usually smaller, and in an alloy it also counts how the atoms share the space.", "Our own script averages the atoms' charges, and gives any maximum of the density on a bond between two like atoms of a non-metal or metalloid to those atoms.", "Electrons between the atoms, as in an electride, count as an atom's unless the density has a maximum there.", "The values leave out spin–orbit coupling."], "structure": {"cell": {"a": 3.771, "b": 4.511, "c": 10.599}, "sites": [["Y", "1a", 0, 0, 0], ["Y", "1b", 0, 0.5, 0.2836], ["Y", "1c", 0.5, 0, 0.502], ["Y", "1d", 0.5, 0.5, 0.7706], ["Pt", "1a", 0, 0, 0.7278], ["Pt", "1b", 0, 0.5, 0.5529], ["Pt", "1c", 0.5, 0, 0.2261], ["Au", "1d", 0.5, 0.5, 0.0531]], "relaxed_in": "r²SCAN", "starting_structure": "a calculated one from the Alexandria database"}, "values": {"mean_charges_e": {"Y": 1.75, "Pt": -1.8, "Au": -1.58}, "mean_basin_volumes_Å3": {"Y": 15.3, "Pt": 29.8, "Au": 29.6}}, "ground_state": {"method": "r²SCAN", "program": "our DFT code", "energy_above_hull_meV_per_atom": 7, "magnetic_order": "none"}, "run_times": {"this_property": ["Our DFT code, r²SCAN single point with Bader charges (8 atoms, 480 k-points): 38 s on 4 vCPUs (AMD EPYC)."]}}